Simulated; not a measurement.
{"formula": "Al2GeO5", "space_group": "P-1", "property": "point defect", "of": {"defect": "Ga on Ge's site", "site": ["Ge", "2i", 0.2059, 0.7015, 0.066]}, "method": {"name": "HSE06 supercell at one k-point, with the atoms held where r²SCAN left them after a search in PBEsol, and corrected for its size", "program": "VASP 6.6.1, with our DFT code for the band gap and the permittivities, and pydefect 0.10.1 for the correction", "known_error": "Only two deep acceptors' levels were checked, which were 0.06 and 0.13 eV deeper than measured; it binds localised holes less deeply than our study in r²SCAN, by up to 2 eV in the widest gaps."}, "notes": ["Charges from +1 to −1 were calculated, in a supercell of 96 atoms whose images lie 9.8 Å apart. There, at one mean-value k-point, away from Γ, VASP relaxed eleven defect structures with PBEsol, and then, with r²SCAN, the best at each charge that the defect held. A relaxation stops, often at its first step in the second functional, once it is predicted to gain under 4 meV more in the first or 8 meV in the second, and that gain is counted. One that runs out of steps may have up to 50 meV left. The size correction (after Kumagai and Oba) uses a static permittivity of 8.0 to 9.1 by axis. Of two sites it is on the one that is lowest at a charge of −1, by 0.01 eV in PBEsol. Its other charges were started only there, and on another site its levels may differ.", "No charge more negative than −1 was calculated, so any level at which this Ga takes electrons into its own s shell is missing. Only the nearest neighbours are listed, so longer bonds may be left out.", "The remaining notes are on the crystal's structure and ground state.", "The gap in r²SCAN is typically 20 to 30% too narrow, by our tests."], "caution": "Some of these results are doubtful; see the notes after them.", "structure": {"cell": {"a": 5.641, "b": 7.262, "c": 8.03, "alpha": 73.91, "beta": 89.86, "gamma": 78.86}, "sites": [["Al", "2i", 0.0446, 0.3177, 0.2971], ["Al", "2i", 0.1409, 0.9025, 0.3898], ["Al", "2i", 0.3392, 0.1078, 0.0885], ["Al", "2i", 0.4484, 0.7083, 0.6974], ["Ge", "2i", 0.2059, 0.7015, 0.066], ["Ge", "2i", 0.309, 0.2944, 0.6679], ["O", "2i", 0.048, 0.2918, 0.0597], ["O", "2i", 0.0583, 0.2833, 0.5475], ["O", "2i", 0.1367, 0.8826, 0.631], ["O", "2i", 0.1639, 0.8989, 0.159], ["O", "2i", 0.2519, 0.5117, 0.7326], ["O", "2i", 0.258, 0.4882, 0.2438], ["O", "2i", 0.3215, 0.1185, 0.3183], ["O", "2i", 0.3732, 0.1029, 0.8625], ["O", "2i", 0.4425, 0.7256, 0.4607], ["O", "2i", 0.4465, 0.7171, 0.9284]], "relaxed_in": "r²SCAN", "starting_structure": "a guess, made by putting other elements into another crystal's structure, and relaxing or resizing it with learned potentials"}, "values": {"host_band_gap_eV": 6.04, "stable_charges": [0, -1], "further_charges_may_be_stable": true, "transition_levels": [{"charges": "0/-1", "above_valence_band_eV": 1.08, "below_conduction_band_eV": 4.96}]}, "ground_state": {"method": "r²SCAN", "program": "our DFT code", "energy_above_hull_meV_per_atom": 0, "magnetic_order": "none"}, "notes_on_the_results": {"notes": ["VASP then ran HSE06 on two of the defect's structures and on the perfect cell, with the atoms held. Those are the states that were stable in r²SCAN or might become so, and the hybrid hasn't tested any other charge. The valence-band top is the perfect cell's highest level, moved by r²SCAN's step from its k-point to the true top, and the gap of 6.0 eV is HSE06's by our DFT code.", "As the Fermi level rises through the gap, the defect's charge goes from 0 to −1. (0/−1) lies 1.08 eV above the valence-band top and 4.96 eV below the conduction-band bottom. No positive state was found to be stable in the gap (but no starting structure put a second hole into the first one's distortion).", "Counting from the valence-band top, the study from r²SCAN's energies, in the same gap, has (0/−1) at 1.83 eV. That study's energy at a charge of 0 isn't plain r²SCAN's, whose self-interaction tends to spread a carrier. The trapped hole's energy is taken from its orbital, as calculated in the same structure without that carrier.", "At a charge of −1, it has 4 O at 1.82 to 1.85 Å, where Ge had 4 O at 1.74 to 1.77 Å. At a charge of 0, with one unpaired electron and 77% of the atoms' spin on one O, it has 4 O at 1.79 to 1.92 Å, where Ge had 4 O at 1.74 to 1.77 Å.", "With self-interaction taken out, the study in r²SCAN traps a hole 1.83 eV from the valence-band top, at a charge of 0. Methods can differ by half an eV or more on such a carrier, even on one structure.", "HSE06 often makes so wide a gap too narrow, by a few tenths of an eV or, in the widest, by over 2 eV, so levels may lie further from one edge or both than is given, and one just inside the true gap may be missed."]}, "run_times": {"this_property": ["Our DFT code, r²SCAN single point (32 atoms, 36 k-points): 13 s on 16 vCPUs (Intel Xeon).", "Our DFT code, HSE06 single point with band energies (32 atoms, 18 k-points, bands at 1 k-point): 76 s on 16 vCPUs (Intel Xeon).", "Our DFT code, r²SCAN single point with band energies (32 atoms, 60 k-points, bands at 4 k-points): 10 s on 16 vCPUs (Intel Xeon).", "Our DFT code, r²SCAN DFPT Γ-point phonons, permittivity and Born charges with their ground state (32 atoms, 36 k-points, further k-points of its own for the field's response): 1.8 min on 16 vCPUs (AMD EPYC).", "pydefect, finite-size charge corrections, 20 runs: 2 to 4 s each on 4 vCPUs, summing to 44 s.", "Its runs, timed or not, include those on the perfect crystal, and the semilocal search for the defect's structures."]}}